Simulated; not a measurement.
{"formula": "InAsS", "space_group": "P2_1/m", "property": "Raman spectrum", "method": {"name": "harmonic modes at Γ, from force constants by displacements in r²SCAN+rVV10", "program": "The DFT code, with our own scripts for the modes and their symmetries", "known_error": "In our tests on 8 metals, half of 23 measured Raman lines were met within 2.1%, but three were 13 to 15% off."}, "notes": ["Only a few kinds of bond are examined in naming a mode's motion, so it may also stretch others.", "The lines' areas aren't calculated.", "The k-points can move a metal's low modes far: in our tests a denser mesh raised one by half in one metal, and made a large imaginary one real in another."], "caution": "Some of these results are doubtful; see the notes after them.", "structure": {"cell": {"a": 3.993, "b": 3.859, "c": 8.482, "beta": 94.36}, "sites": [["In", "2e", 0.2771, 0.25, 0.1715], ["As", "2e", 0.2983, 0.25, 0.485], ["S", "2e", 0.2272, 0.25, 0.8705]], "relaxed_in": "r²SCAN+rVV10", "starting_structure": "a calculated one from the Alexandria database"}, "values": {"lines_allowed_by_symmetry": 9, "strongest_line_cm-1": null, "strongest_line_percent_of_area": null, "strongest_line_efficiency_1e-9_per_cm_per_sr": null, "total_efficiency_1e-9_per_cm_per_sr": null, "lines": [{"frequency_cm-1": 21, "symmetry": "Ag", "kinetic_energy_and_motion": "In 99%"}, {"frequency_cm-1": 34, "symmetry": "Bg", "kinetic_energy_and_motion": "In 99%"}, {"frequency_cm-1": 124, "symmetry": "Ag", "kinetic_energy_and_motion": "In 67%, As 28%"}, {"frequency_cm-1": 133, "symmetry": "Bg", "kinetic_energy_and_motion": "As 98%; stretches As–As"}, {"frequency_cm-1": 215, "symmetry": "Ag", "kinetic_energy_and_motion": "As 57%, S 26%, In 18%"}, {"frequency_cm-1": 216, "symmetry": "Ag", "kinetic_energy_and_motion": "As 77%, S 22%"}, {"frequency_cm-1": 223, "symmetry": "Bg", "kinetic_energy_and_motion": "S 97%; stretches In–S"}, {"frequency_cm-1": 236, "symmetry": "Ag", "kinetic_energy_and_motion": "S 66%, As 32%; stretches In–S"}, {"frequency_cm-1": 289, "symmetry": "Ag", "kinetic_energy_and_motion": "S 81%; stretches In–S"}], "optical_modes_by_where_symmetry_allows_them": {"Raman": "6Ag + 3Bg", "infrared": "2Au + 4Bu"}}, "ground_state": {"method": "r²SCAN+rVV10", "program": "dft", "energy_above_hull_meV_per_atom": 47, "magnetic_order": "none"}, "notes_on_the_results": {"notes": ["In r²SCAN+rVV10 the crystal has no gap, so any laser would be in resonance.", "The lowest frequency is too near zero to tell whether the crystal would distort, since for such a vibration a real one under 20 cm⁻¹ can't be told from an imaginary one.", "In its harmonic spectrum, by frozen waves, a mode at Γ or on the zone's boundary is too soft, beside the calculation's noise, to be sure of its frequency or that it's real.", "The remaining notes are on the crystal's structure and ground state.", "The crystal's strongest bonds, judged by their lengths, formed layers before its relaxation, and now form a three-dimensional network.", "Started from a learned potential's guess instead, DFT relaxes the crystal into another form, with space group P2_1/m and 23.85 Å³ per atom, which is 15 meV per atom lower, and which the energy above the hull doesn't count."]}, "run_times": {"this_property": ["r²SCAN+rVV10 finite-difference Γ-point phonons with their ground state (6 atoms, 700 k-points): 4.7 min on 16 vCPUs (Intel Xeon)."]}}